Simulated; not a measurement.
{"formula": "Hf2TaNi", "space_group": "P4/mmm", "property": "plasma frequency and Fermi velocity", "method": {"name": "r²SCAN", "program": "The DFT code and BoltzTraP2 26.3.1", "known_error": "In our tests on 28 metals, its plasma frequencies missed the measured ones by 13% in the median and were mostly too high, most of all in the magnets Fe and FeSn, at 1.7 and 2.6 times the measured."}, "notes": ["BoltzTraP2 interpolated the bands from 654 irreducible k-points. The sums over the Fermi surface are at 300 K, without spin–orbit coupling. The plasma frequency is Drude's, unscreened. All electrons are taken to have one mean free path λ, which isn't calculated. Correlations that make electrons heavier are left out."], "structure": {"cell": {"a": 3.081, "c": 7.547}, "sites": [["Hf", "2g", 0, 0, 0.2792], ["Ta", "1c", 0.5, 0.5, 0], ["Ni", "1d", 0.5, 0.5, 0.5]], "relaxed_in": "r²SCAN", "starting_structure": "a calculated one from the Alexandria database"}, "values": {"plasma_frequency_eV": 3.65, "rms_fermi_velocity_1e5_m_per_s": 3.68, "resistivity_times_mean_free_path_1e-16_ohm_m2": 15.3, "lowest_plasma_frequency_eV": 2.85, "highest_plasma_frequency_eV": 3.99, "resistivity_times_mean_free_path_along_best_axis_1e-16_ohm_m2": 13.2, "resistivity_times_mean_free_path_along_worst_axis_1e-16_ohm_m2": 22.2}, "ground_state": {"method": "r²SCAN", "program": "dft", "energy_above_hull_meV_per_atom": 94, "magnetic_order": "none"}, "notes_on_the_results": {"notes": ["The plasma frequency is 3.99 eV in the ab plane and 2.85 along c, with a root mean square of 3.65. On their own k-mesh, these sums have 0.67 states per eV and atom at the Fermi level.", "The resistivity times λ is 13.2 × 10⁻¹⁶ Ω m² in the ab plane and 22.2 along c, with a harmonic mean of 15.3."]}, "run_times": {"this_property": ["r²SCAN single point with band energies, 5 runs (4 atoms, 600 k-points): from 15 s (bands at 105 k-points) to 26 s (bands at 654 k-points) on 4 vCPUs, summing to 95 s.", "BoltzTraP2, band interpolation and Boltzmann transport, 3 runs (4 atoms, 5 bands): from 5 s (105 irreducible k-points) to 9 s (654 irreducible k-points) on 4 vCPUs (AMD EPYC), summing to 19 s.", "Together these used 7.6 vCPU-minutes."]}}